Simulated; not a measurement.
{"material": "amorphous P₀.₇Y₀.₃O₁.₆N₀.₄ on GaN", "family": "amorphous insulators on GaN and silicon carbide", "design": {"channel": "GaN", "host": "P", "guest": "Y", "share": 0.3, "nitrogen": 0.2}, "what": "one periodic stack of amorphous P₀.₇Y₀.₃O₁.₆N₀.₄ and GaN(0001), with two interfaces", "formula": "Ga120Y12H18N138O70P28", "method": "Quenched from the melt with the learned potential PET-MAD, and partly relaxed in r²SCAN with the channel's inner planes held. The barriers use this stack's line-up, HSE06 edges for the channel, and dielectric-dependent PBE0 edges for the vibrating glass. The channel is two mirrored halves, whose backs are capped with hydrogen and face each other across a gap.", "check_against_measurements": {"summary": "Barriers for holes were compared with 18 photoemission values from three groups, mostly of simple oxides on GaN. A change of insulator within one group's values was 0.63 eV off, against 1.03 eV for predicting no change, but among the metal oxides alone it was hardly better than predicting no change. Barriers for electrons failed the same check (1.6 eV off, no better than no change), and oxynitrides, the interface's own dipole and the other properties are unchecked.", "properties": {"barrier for holes": {"bar": "missed, with an error in a change of 0.63 eV, where 0.5 was allowed and predicting no change gives 1.03", "least_change_taken_as_resolved": "0.65 eV"}}, "failed": {"barrier for electrons": "an error in a change of 1.63 eV, against a bar of 0.50 and 1.60 for predicting no change"}}, "known_limit": "Against 12 measured cases on GaN and SiC, ten of this method's conduction edges were within about 0.8 eV, as often high as low. MgO's was about 3 eV too low, and that of an oxide of Al and Ti 1.5 eV too high. So a change in the barrier for electrons between insulators was no better than predicting none.", "caveats": ["By our own rule, a cell is partly crystallised if its cations' strongest Bragg peak is over half a perfect crystal's. Glassy ones have 0.15 to 0.4 of it, and some lie between.", "The hybrid's gaps of these glasses can miss those of real films by about 2 eV either way. Silica's is 9.9 eV against a measured 8.9 (Afanas'ev and Stesmans, 2000), and MgO's barriers on GaN are 2.3 eV for holes and 0.1 for electrons, against a measured 1.2 and 2.8 (Supardan and colleagues, 2019)."], "quench_ps": 13.8, "partly_crystallised": false, "strongest_bragg_peak_of_the_cations": 0.206, "barriers_ev": {"electrons": 3.272, "holes": 1.042}, "r2scan_gap_at_one_k_point_ev": 0.421, "largest_force_left_ev_angstrom": 0.053, "structure_from_learned_potential": {"lattice_angstrom": [[9.567, 5.524, 0.0], [-9.567, 5.524, 0.0], [0.0, 0.0, 47.341]], "sites_fractional": [["Ga", 0.9914, 0.4877, 0.596], ["Ga", 0.1705, 0.8337, 0.5918], ["Ga", 0.9994, 0.0071, 0.5936], ["Ga", 0.1679, 0.333, 0.5887], ["Ga", 0.336, 0.6668, 0.5894], ["Ga", 0.334, 0.1619, 0.5878], ["Ga", 0.4971, 0.4941, 0.5881], ["Ga", 0.6807, 0.8243, 0.5925], ["Ga", 0.5062, 0.0031, 0.5914], ["Ga", 0.667, 0.3407, 0.5977], ["Ga", 0.837, 0.6805, 0.5956], ["Ga", 0.8254, 0.1609, 0.5915], ["N", 0.1619, 0.659, 0.5809], ["N", 0.3375, 0.9954, 0.5771], ["N", 0.1689, 0.1671, 0.5781], ["N", 0.3324, 0.4991, 0.5764], ["N", 0.5099, 0.8346, 0.5808], ["N", 0.502, 0.3294, 0.5786], ["N", 0.6618, 0.6552, 0.5765], ["N", 0.8314, 0.0005, 0.5784], ["N", 0.6692, 0.1757, 0.58], ["N", 0.8339, 0.5058, 0.5821], ["N", 0.0064, 0.8423, 0.58], ["N", 0.9965, 0.3263, 0.5789], ["Ga", 0.1644, 0.6648, 0.5383], ["Ga", 0.3335, 0.9984, 0.5366], ["Ga", 0.1659, 0.1658, 0.5369], ["Ga", 0.3335, 0.4998, 0.536], ["Ga", 0.5026, 0.8342, 0.5381], ["Ga", 0.5021, 0.3332, 0.5373], ["Ga", 0.6671, 0.6658, 0.5366], ["Ga", 0.8333, 0.0002, 0.5374], ["Ga", 0.6674, 0.1693, 0.5381], ["Ga", 0.8328, 0.5011, 0.5398], ["Ga", 0.0001, 0.8342, 0.5385], ["Ga", 0.9989, 0.333, 0.5375], ["N", 0.0, 0.5, 0.5243], ["N", 0.1667, 0.8333, 0.5243], ["N", 0.0, 0.0, 0.5243], ["N", 0.1667, 0.3333, 0.5243], ["N", 0.3333, 0.6667, 0.5243], ["N", 0.3333, 0.1667, 0.5243], ["N", 0.5, 0.5, 0.5243], ["N", 0.6667, 0.8333, 0.5243], ["N", 0.5, 0.0, 0.5243], ["N", 0.6667, 0.3333, 0.5243], ["N", 0.8333, 0.6667, 0.5243], ["N", 0.8333, 0.1667, 0.5243], ["Ga", 0.0, 0.5, 0.4829], ["Ga", 0.1667, 0.8333, 0.4829], ["Ga", 0.0, 0.0, 0.4829], ["Ga", 0.1667, 0.3333, 0.4829], ["Ga", 0.3333, 0.6667, 0.4829], ["Ga", 0.3333, 0.1667, 0.4829], ["Ga", 0.5, 0.5, 0.4829], ["Ga", 0.6667, 0.8333, 0.4829], ["Ga", 0.5, 0.0, 0.4829], ["Ga", 0.6667, 0.3333, 0.4829], ["Ga", 0.8333, 0.6667, 0.4829], ["Ga", 0.8333, 0.1667, 0.4829], ["N", 0.1667, 0.6667, 0.4694], ["N", 0.3333, 1.0, 0.4694], ["N", 0.1667, 0.1667, 0.4694], ["N", 0.3333, 0.5, 0.4694], ["N", 0.5, 0.8333, 0.4694], ["N", 0.5, 0.3333, 0.4694], ["N", 0.6667, 0.6667, 0.4694], ["N", 0.8333, 1.0, 0.4694], ["N", 0.6667, 0.1667, 0.4694], ["N", 0.8333, 0.5, 0.4694], ["N", 0.0, 0.8333, 0.4694], ["N", 1.0, 0.3333, 0.4694], ["Ga", 0.1667, 0.6667, 0.4281], ["Ga", 0.3333, 1.0, 0.4281], ["Ga", 0.1667, 0.1667, 0.4281], ["Ga", 0.3333, 0.5, 0.4281], ["Ga", 0.5, 0.8333, 0.4281], ["Ga", 0.5, 0.3333, 0.4281], ["Ga", 0.6667, 0.6667, 0.4281], ["Ga", 0.8333, 1.0, 0.4281], ["Ga", 0.6667, 0.1667, 0.4281], ["Ga", 0.8333, 0.5, 0.4281], ["Ga", 0.0, 0.8333, 0.4281], ["Ga", 1.0, 0.3333, 0.4281], ["N", 0.0, 0.5, 0.4146], ["N", 0.1667, 0.8333, 0.4146], ["N", 0.0, 0.0, 0.4146], ["N", 0.1667, 0.3333, 0.4146], ["N", 0.3333, 0.6667, 0.4146], ["N", 0.3333, 0.1667, 0.4146], ["N", 0.5, 0.5, 0.4146], ["N", 0.6667, 0.8333, 0.4146], ["N", 0.5, 0.0, 0.4146], ["N", 0.6667, 0.3333, 0.4146], ["N", 0.8333, 0.6667, 0.4146], ["N", 0.8333, 0.1667, 0.4146], ["Ga", 0.0, 0.5, 0.3732], ["Ga", 0.1667, 0.8333, 0.3732], ["Ga", 0.0, 0.0, 0.3732], ["Ga", 0.1667, 0.3333, 0.3732], ["Ga", 0.3333, 0.6667, 0.3732], ["Ga", 0.3333, 0.1667, 0.3732], ["Ga", 0.5, 0.5, 0.3732], ["Ga", 0.6667, 0.8333, 0.3732], ["Ga", 0.5, 0.0, 0.3732], ["Ga", 0.6667, 0.3333, 0.3732], ["Ga", 0.8333, 0.6667, 0.3732], ["Ga", 0.8333, 0.1667, 0.3732], ["N", 0.1667, 0.6667, 0.3597], ["N", 0.3333, 1.0, 0.3597], ["N", 0.1667, 0.1667, 0.3597], ["N", 0.3333, 0.5, 0.3597], ["N", 0.5, 0.8333, 0.3597], ["N", 0.5, 0.3333, 0.3597], ["N", 0.6667, 0.6667, 0.3597], ["N", 0.8333, 1.0, 0.3597], ["N", 0.6667, 0.1667, 0.3597], ["N", 0.8333, 0.5, 0.3597], ["N", 0.0, 0.8333, 0.3597], ["N", 1.0, 0.3333, 0.3597], ["H", 0.3333, 1.0, 0.3382], ["H", 0.1667, 0.1667, 0.3382], ["H", 0.3333, 0.5, 0.3382], ["H", 0.5, 0.8333, 0.3382], ["H", 0.6667, 0.6667, 0.3382], ["H", 0.6667, 0.1667, 0.3382], ["H", 0.8333, 0.5, 0.3382], ["H", 0.0, 0.8333, 0.3382], ["H", 1.0, 0.3333, 0.3382], ["Ga", 0.0046, 0.496, 0.9992], ["Ga", 0.166, 0.8326, 0.9996], ["Ga", 0.0004, 0.9989, 0.0009], ["Ga", 0.168, 0.3297, 0.0003], ["Ga", 0.3302, 0.6618, 0.9994], ["Ga", 0.3328, 0.1674, 0.9977], ["Ga", 0.4968, 0.4958, 0.9997], ["Ga", 0.6666, 0.8325, 0.0007], ["Ga", 0.5031, 0.0062, 0.9989], ["Ga", 0.6671, 0.333, 0.0007], ["Ga", 0.8346, 0.6694, 0.9991], ["Ga", 0.8317, 0.1647, 0.0014], ["N", 0.1661, 0.6652, 0.0133], ["N", 0.3364, 0.0024, 0.0127], ["N", 0.1654, 0.1633, 0.0138], ["N", 0.3337, 0.4995, 0.0144], ["N", 0.4981, 0.8342, 0.011], ["N", 0.501, 0.3319, 0.0136], ["N", 0.6643, 0.6632, 0.013], ["N", 0.8324, 0.9989, 0.0142], ["N", 0.666, 0.1661, 0.0148], ["N", 0.8378, 0.5025, 0.0115], ["N", 0.9991, 0.832, 0.014], ["N", 0.9999, 0.3289, 0.0139], ["Ga", 0.1666, 0.6666, 0.0544], ["Ga", 0.3341, 0.0012, 0.0541], ["Ga", 0.167, 0.1664, 0.0547], ["Ga", 0.3336, 0.5, 0.0549], ["Ga", 0.4993, 0.8336, 0.0541], ["Ga", 0.4996, 0.3327, 0.0545], ["Ga", 0.6661, 0.6654, 0.0545], ["Ga", 0.8337, 0.0002, 0.0551], ["Ga", 0.6662, 0.1663, 0.0553], ["Ga", 0.8346, 0.5009, 0.0541], ["Ga", 0.0001, 0.8331, 0.0548], ["Ga", 0.0005, 0.3329, 0.0549], ["N", 0.0, 0.5, 0.0684], ["N", 0.1667, 0.8333, 0.0684], ["N", 0.0, 0.0, 0.0684], ["N", 0.1667, 0.3333, 0.0684], ["N", 0.3333, 0.6667, 0.0684], ["N", 0.3333, 0.1667, 0.0684], ["N", 0.5, 0.5, 0.0684], ["N", 0.6667, 0.8333, 0.0684], ["N", 0.5, 0.0, 0.0684], ["N", 0.6667, 0.3333, 0.0684], ["N", 0.8333, 0.6667, 0.0684], ["N", 0.8333, 0.1667, 0.0684], ["Ga", 0.0, 0.5, 0.1097], ["Ga", 0.1667, 0.8333, 0.1097], ["Ga", 0.0, 0.0, 0.1097], ["Ga", 0.1667, 0.3333, 0.1097], ["Ga", 0.3333, 0.6667, 0.1097], ["Ga", 0.3333, 0.1667, 0.1097], ["Ga", 0.5, 0.5, 0.1097], ["Ga", 0.6667, 0.8333, 0.1097], ["Ga", 0.5, 0.0, 0.1097], ["Ga", 0.6667, 0.3333, 0.1097], ["Ga", 0.8333, 0.6667, 0.1097], ["Ga", 0.8333, 0.1667, 0.1097], ["N", 0.1667, 0.6667, 0.1232], ["N", 0.3333, 1.0, 0.1232], ["N", 0.1667, 0.1667, 0.1232], ["N", 0.3333, 0.5, 0.1232], ["N", 0.5, 0.8333, 0.1232], ["N", 0.5, 0.3333, 0.1232], ["N", 0.6667, 0.6667, 0.1232], ["N", 0.8333, 1.0, 0.1232], ["N", 0.6667, 0.1667, 0.1232], ["N", 0.8333, 0.5, 0.1232], ["N", 0.0, 0.8333, 0.1232], ["N", 1.0, 0.3333, 0.1232], ["Ga", 0.1667, 0.6667, 0.1646], ["Ga", 0.3333, 1.0, 0.1646], ["Ga", 0.1667, 0.1667, 0.1646], ["Ga", 0.3333, 0.5, 0.1646], ["Ga", 0.5, 0.8333, 0.1646], ["Ga", 0.5, 0.3333, 0.1646], ["Ga", 0.6667, 0.6667, 0.1646], ["Ga", 0.8333, 1.0, 0.1646], ["Ga", 0.6667, 0.1667, 0.1646], ["Ga", 0.8333, 0.5, 0.1646], ["Ga", 0.0, 0.8333, 0.1646], ["Ga", 1.0, 0.3333, 0.1646], ["N", 0.0, 0.5, 0.1781], ["N", 0.1667, 0.8333, 0.1781], ["N", 0.0, 0.0, 0.1781], ["N", 0.1667, 0.3333, 0.1781], ["N", 0.3333, 0.6667, 0.1781], ["N", 0.3333, 0.1667, 0.1781], ["N", 0.5, 0.5, 0.1781], ["N", 0.6667, 0.8333, 0.1781], ["N", 0.5, 0.0, 0.1781], ["N", 0.6667, 0.3333, 0.1781], ["N", 0.8333, 0.6667, 0.1781], ["N", 0.8333, 0.1667, 0.1781], ["Ga", 0.0, 0.5, 0.2194], ["Ga", 0.1667, 0.8333, 0.2194], ["Ga", 0.0, 0.0, 0.2194], ["Ga", 0.1667, 0.3333, 0.2194], ["Ga", 0.3333, 0.6667, 0.2194], ["Ga", 0.3333, 0.1667, 0.2194], ["Ga", 0.5, 0.5, 0.2194], ["Ga", 0.6667, 0.8333, 0.2194], ["Ga", 0.5, 0.0, 0.2194], ["Ga", 0.6667, 0.3333, 0.2194], ["Ga", 0.8333, 0.6667, 0.2194], ["Ga", 0.8333, 0.1667, 0.2194], ["N", 0.1667, 0.6667, 0.233], ["N", 0.3333, 1.0, 0.233], ["N", 0.1667, 0.1667, 0.233], ["N", 0.3333, 0.5, 0.233], ["N", 0.5, 0.8333, 0.233], ["N", 0.5, 0.3333, 0.233], ["N", 0.6667, 0.6667, 0.233], ["N", 0.8333, 1.0, 0.233], ["N", 0.6667, 0.1667, 0.233], ["N", 0.8333, 0.5, 0.233], ["N", 0.0, 0.8333, 0.233], ["N", 1.0, 0.3333, 0.233], ["H", 0.3333, 1.0, 0.2545], ["H", 0.1667, 0.1667, 0.2545], ["H", 0.3333, 0.5, 0.2545], ["H", 0.5, 0.8333, 0.2545], ["H", 0.6667, 0.6667, 0.2545], ["H", 0.6667, 0.1667, 0.2545], ["H", 0.8333, 0.5, 0.2545], ["H", 0.0, 0.8333, 0.2545], ["H", 1.0, 0.3333, 0.2545], ["Y", 0.9046, 0.8781, 0.6596], ["O", 0.5103, 0.7267, 0.7088], ["Y", 0.3043, 0.9917, 0.9347], ["O", 0.7147, 0.674, 0.7198], ["O", 0.7365, 0.2518, 0.7301], ["O", 0.2797, 0.1875, 0.7724], ["O", 0.1899, 0.0035, 0.8896], ["O", 0.1759, 0.0782, 0.7238], ["O", 0.8298, 0.8528, 0.9185], ["O", 0.274, 0.0617, 0.8404], ["O", 0.0307, 0.5663, 0.8291], ["O", 0.9735, 0.6842, 0.6307], ["P", 0.6704, 0.7815, 0.8003], ["O", 0.7054, 0.1169, 0.8268], ["O", 0.3015, 0.6759, 0.7926], ["P", 0.1822, 0.4858, 0.9494], ["Y", 0.0121, 0.916, 0.8508], ["P", 0.3062, 0.8104, 0.8816], ["O", 0.3496, 0.5094, 0.6706], ["P", 0.8313, 0.8431, 0.9518], ["N", 0.6118, 0.5135, 0.762], ["O", 0.4057, 0.9267, 0.813], ["O", 0.9249, 0.1087, 0.9052], ["O", 0.8741, 0.3093, 0.7937], ["O", 0.0558, 0.1197, 0.8341], ["P", 0.3372, 0.3325, 0.9485], ["O", 0.9841, 0.3625, 0.6932], ["P", 0.617, 0.8608, 0.6957], ["O", 0.6239, 0.2023, 0.785], ["O", 0.6894, 0.3187, 0.9622], ["O", 0.4912, 0.36, 0.8071], ["N", 0.8338, 0.8678, 0.8063], ["P", 0.6159, 0.4898, 0.7966], ["P", 0.1342, 0.1801, 0.7069], ["O", 0.7966, 0.1589, 0.9628], ["O", 0.1131, 0.6438, 0.6654], ["P", 0.7137, 0.672, 0.7532], ["N", 0.6544, 0.7851, 0.7632], ["O", 0.0412, 0.4661, 0.9616], ["N", 0.8691, 0.7273, 0.7636], ["P", 0.644, 0.9371, 0.7566], ["O", 0.0063, 0.4265, 0.748], ["O", 0.7526, 0.0872, 0.636], ["O", 0.3713, 0.0693, 0.6729], ["P", 0.7369, 0.1686, 0.7968], ["N", 0.3208, 0.1863, 0.9584], ["N", 0.2801, 0.9719, 0.7595], ["P", 0.9441, 0.8462, 0.7873], ["N", 0.3376, 0.3425, 0.9154], ["O", 0.6648, 0.9404, 0.9002], ["N", 0.0995, 0.2673, 0.7278], ["P", 0.0106, 0.6188, 0.8577], ["O", 0.0747, 0.8484, 0.6736], ["P", 0.1949, 0.0558, 0.7562], ["O", 0.2717, 0.7925, 0.9123], ["O", 0.244, 0.2806, 0.8659], ["Y", 0.4525, 0.3083, 0.6646], ["O", 0.4527, 0.4691, 0.628], ["Y", 0.9547, 0.3259, 0.9017], ["Y", 0.9916, 0.2306, 0.6548], ["P", 0.6187, 0.0461, 0.6548], ["O", 0.8245, 0.9156, 0.8686], ["O", 0.9456, 0.3906, 0.6311], ["O", 0.3915, 0.7524, 0.8682], ["O", 0.1667, 0.7538, 0.8632], ["Y", 0.803, 0.4229, 0.7613], ["O", 0.4959, 0.4775, 0.8706], ["P", 0.8114, 0.962, 0.8986], ["O", 0.5339, 0.058, 0.9571], ["O", 0.0384, 0.9815, 0.7663], ["N", 0.1997, 0.3517, 0.9602], ["O", 0.8293, 0.5211, 0.7154], ["P", 0.6459, 0.1253, 0.7136], ["O", 0.7895, 0.6265, 0.6733], ["P", 0.4249, 0.8191, 0.7974], ["O", 0.6091, 0.6231, 0.8092], ["Y", 0.8535, 0.4459, 0.6653], ["O", 0.9661, 0.5098, 0.8804], ["O", 0.426, 0.2235, 0.8794], ["O", 0.174, 0.8507, 0.9623], ["O", 0.8333, 0.7098, 0.9598], ["O", 0.7203, 0.215, 0.9182], ["O", 0.3504, 0.6362, 0.6281], ["P", 0.1287, 0.2683, 0.8448], ["O", 0.2544, 0.2529, 0.6858], ["P", 0.3746, 0.9312, 0.7414], ["O", 0.9635, 0.9747, 0.9618], ["O", 0.924, 0.6891, 0.8559], ["P", 0.7289, 0.5607, 0.7019], ["N", 0.4038, 0.9822, 0.875], ["O", 0.0512, 0.8457, 0.8064], ["O", 0.7533, 0.4955, 0.802], ["P", 0.3223, 0.0678, 0.8712], ["O", 0.1955, 0.3713, 0.6292], ["N", 0.6647, 0.9844, 0.7217], ["Y", 0.3138, 0.6837, 0.6876], ["O", 0.7487, 0.8703, 0.6855], ["O", 0.0317, 0.3092, 0.8594], ["P", 0.0967, 0.7608, 0.6521], ["P", 0.0721, 0.3942, 0.7223], ["O", 0.0063, 0.0864, 0.6878], ["O", 0.7849, 0.7896, 0.6204], ["P", 0.3861, 0.3538, 0.8847], ["Y", 0.5872, 0.9436, 0.8579], ["O", 0.2086, 0.5287, 0.7172], ["O", 0.163, 0.4751, 0.9177], ["N", 0.2304, 0.8698, 0.632], ["N", 0.4737, 0.8875, 0.7626], ["N", 0.7486, 0.0617, 0.7746], ["Y", 0.1041, 0.4719, 0.8009], ["O", 0.199, 0.3688, 0.8197], ["O", 0.4894, 0.0702, 0.7245], ["N", 0.5639, 0.8262, 0.8117], ["O", 0.3379, 0.141, 0.6271], ["N", 0.6728, 0.1635, 0.6801], ["P", 0.3378, 0.4997, 0.6395], ["P", 0.6856, 0.1881, 0.9493], ["O", 0.3019, 0.8248, 0.7189], ["O", 0.0011, 0.0671, 0.63], ["O", 0.5867, 0.431, 0.6979], ["O", 0.6577, 0.3624, 0.6364], ["N", 0.5037, 0.0393, 0.6314], ["Y", 0.4047, 0.1337, 0.8024], ["P", 0.3554, 0.0238, 0.6427], ["O", 0.3045, 0.6254, 0.9604], ["O", 0.4708, 0.4628, 0.9611], ["O", 0.6966, 0.8378, 0.9618], ["N", 0.5427, 0.8945, 0.6697]]}, "structure_after_r2scan": {"lattice_angstrom": [[9.567, 5.524, 0.0], [-9.567, 5.524, 0.0], [0.0, 0.0, 47.341]], "sites_fractional": [["Ga", 0.9893, 0.4862, 0.5966], ["Ga", 0.1698, 0.8339, 0.5924], ["Ga", 0.9987, 0.0083, 0.5943], ["Ga", 0.1678, 0.335, 0.589], ["Ga", 0.3359, 0.6688, 0.5899], ["Ga", 0.3327, 0.1627, 0.588], ["Ga", 0.4978, 0.496, 0.5883], ["Ga", 0.6808, 0.8257, 0.5928], ["Ga", 0.5051, 0.0045, 0.5919], ["Ga", 0.665, 0.3406, 0.598], ["Ga", 0.8372, 0.6814, 0.5963], ["Ga", 0.8241, 0.1611, 0.593], ["N", 0.1613, 0.6597, 0.5811], ["N", 0.3363, 0.9961, 0.5773], ["N", 0.1681, 0.1686, 0.5783], ["N", 0.3328, 0.5012, 0.5766], ["N", 0.5096, 0.8362, 0.5809], ["N", 0.5006, 0.3304, 0.5787], ["N", 0.6627, 0.6567, 0.5767], ["N", 0.8315, 0.0018, 0.5787], ["N", 0.6683, 0.1758, 0.5802], ["N", 0.833, 0.5056, 0.5823], ["N", 0.0063, 0.843, 0.5803], ["N", 0.9957, 0.3263, 0.5792], ["Ga", 0.1641, 0.6647, 0.5386], ["Ga", 0.3335, 0.9985, 0.5368], ["Ga", 0.1656, 0.166, 0.5371], ["Ga", 0.3336, 0.5001, 0.5362], ["Ga", 0.5028, 0.8346, 0.5383], ["Ga", 0.5021, 0.3334, 0.5374], ["Ga", 0.6673, 0.666, 0.5368], ["Ga", 0.8334, 0.0007, 0.5378], ["Ga", 0.6676, 0.1695, 0.5384], ["Ga", 0.8326, 0.5012, 0.5401], ["Ga", 0.0, 0.8344, 0.5387], ["Ga", 0.9985, 0.3326, 0.5378], ["N", 0.0, 0.5, 0.5243], ["N", 0.1667, 0.8333, 0.5243], ["N", 0.0, 0.0, 0.5243], ["N", 0.1667, 0.3333, 0.5243], ["N", 0.3333, 0.6667, 0.5243], ["N", 0.3333, 0.1667, 0.5243], ["N", 0.5, 0.5, 0.5243], ["N", 0.6667, 0.8333, 0.5243], ["N", 0.5, 0.0, 0.5243], ["N", 0.6667, 0.3333, 0.5243], ["N", 0.8333, 0.6667, 0.5243], ["N", 0.8333, 0.1667, 0.5243], ["Ga", 0.0, 0.5, 0.4829], ["Ga", 0.1667, 0.8333, 0.4829], ["Ga", 0.0, 0.0, 0.4829], ["Ga", 0.1667, 0.3333, 0.4829], ["Ga", 0.3333, 0.6667, 0.4829], ["Ga", 0.3333, 0.1667, 0.4829], ["Ga", 0.5, 0.5, 0.4829], ["Ga", 0.6667, 0.8333, 0.4829], ["Ga", 0.5, 0.0, 0.4829], ["Ga", 0.6667, 0.3333, 0.4829], ["Ga", 0.8333, 0.6667, 0.4829], ["Ga", 0.8333, 0.1667, 0.4829], ["N", 0.1667, 0.6667, 0.4694], ["N", 0.3333, 1.0, 0.4694], ["N", 0.1667, 0.1667, 0.4694], ["N", 0.3333, 0.5, 0.4694], ["N", 0.5, 0.8333, 0.4694], ["N", 0.5, 0.3333, 0.4694], ["N", 0.6667, 0.6667, 0.4694], ["N", 0.8333, 1.0, 0.4694], ["N", 0.6667, 0.1667, 0.4694], ["N", 0.8333, 0.5, 0.4694], ["N", 0.0, 0.8333, 0.4694], ["N", 1.0, 0.3333, 0.4694], ["Ga", 0.1667, 0.6667, 0.4281], ["Ga", 0.3333, 1.0, 0.4281], ["Ga", 0.1667, 0.1667, 0.4281], ["Ga", 0.3333, 0.5, 0.4281], ["Ga", 0.5, 0.8333, 0.4281], ["Ga", 0.5, 0.3333, 0.4281], ["Ga", 0.6667, 0.6667, 0.4281], ["Ga", 0.8333, 1.0, 0.4281], ["Ga", 0.6667, 0.1667, 0.4281], ["Ga", 0.8333, 0.5, 0.4281], ["Ga", 0.0, 0.8333, 0.4281], ["Ga", 1.0, 0.3333, 0.4281], ["N", 0.0, 0.5, 0.4146], ["N", 0.1667, 0.8333, 0.4146], ["N", 0.0, 0.0, 0.4146], ["N", 0.1667, 0.3333, 0.4146], ["N", 0.3333, 0.6667, 0.4146], ["N", 0.3333, 0.1667, 0.4146], ["N", 0.5, 0.5, 0.4146], ["N", 0.6667, 0.8333, 0.4146], ["N", 0.5, 0.0, 0.4146], ["N", 0.6667, 0.3333, 0.4146], ["N", 0.8333, 0.6667, 0.4146], ["N", 0.8333, 0.1667, 0.4146], ["Ga", 0.0, 0.5, 0.3732], ["Ga", 0.1667, 0.8333, 0.3732], ["Ga", 0.0, 0.0, 0.3732], ["Ga", 0.1667, 0.3333, 0.3732], ["Ga", 0.3333, 0.6667, 0.3732], ["Ga", 0.3333, 0.1667, 0.3732], ["Ga", 0.5, 0.5, 0.3732], ["Ga", 0.6667, 0.8333, 0.3732], ["Ga", 0.5, 0.0, 0.3732], ["Ga", 0.6667, 0.3333, 0.3732], ["Ga", 0.8333, 0.6667, 0.3732], ["Ga", 0.8333, 0.1667, 0.3732], ["N", 0.1667, 0.6667, 0.3597], ["N", 0.3333, 1.0, 0.3597], ["N", 0.1667, 0.1667, 0.3597], ["N", 0.3333, 0.5, 0.3597], ["N", 0.5, 0.8333, 0.3597], ["N", 0.5, 0.3333, 0.3597], ["N", 0.6667, 0.6667, 0.3597], ["N", 0.8333, 1.0, 0.3597], ["N", 0.6667, 0.1667, 0.3597], ["N", 0.8333, 0.5, 0.3597], ["N", 0.0, 0.8333, 0.3597], ["N", 1.0, 0.3333, 0.3597], ["H", 0.3333, 1.0, 0.3382], ["H", 0.1667, 0.1667, 0.3382], ["H", 0.3333, 0.5, 0.3382], ["H", 0.5, 0.8333, 0.3382], ["H", 0.6667, 0.6667, 0.3382], ["H", 0.6667, 0.1667, 0.3382], ["H", 0.8333, 0.5, 0.3382], ["H", 0.0, 0.8333, 0.3382], ["H", 1.0, 0.3333, 0.3382], ["Ga", 0.005, 0.4986, 0.9995], ["Ga", 0.1678, 0.8363, 0.0], ["Ga", 0.0002, 0.0011, 0.0011], ["Ga", 0.1685, 0.3321, 0.0002], ["Ga", 0.3301, 0.6636, 0.9991], ["Ga", 0.3333, 0.1702, 0.9981], ["Ga", 0.4972, 0.4979, 0.0003], ["Ga", 0.6663, 0.8345, 0.001], ["Ga", 0.503, 0.0087, 0.9989], ["Ga", 0.6675, 0.3352, 0.0011], ["Ga", 0.8347, 0.6724, 0.9991], ["Ga", 0.8317, 0.1667, 0.0015], ["N", 0.1669, 0.6678, 0.0134], ["N", 0.3377, 0.006, 0.0131], ["N", 0.1654, 0.1658, 0.0139], ["N", 0.334, 0.5021, 0.0146], ["N", 0.4977, 0.836, 0.011], ["N", 0.502, 0.3343, 0.014], ["N", 0.6649, 0.6656, 0.0133], ["N", 0.8322, 0.001, 0.0145], ["N", 0.6663, 0.1681, 0.0149], ["N", 0.8385, 0.5055, 0.0115], ["N", 0.9997, 0.8343, 0.014], ["N", 0.0004, 0.331, 0.014], ["Ga", 0.1668, 0.6669, 0.0544], ["Ga", 0.3345, 0.0017, 0.0542], ["Ga", 0.1668, 0.1668, 0.0547], ["Ga", 0.3335, 0.5004, 0.0549], ["Ga", 0.499, 0.8338, 0.0539], ["Ga", 0.4997, 0.3329, 0.0547], ["Ga", 0.6662, 0.6657, 0.0545], ["Ga", 0.8337, 0.0005, 0.0551], ["Ga", 0.6661, 0.1664, 0.0553], ["Ga", 0.8347, 0.5014, 0.054], ["Ga", 0.0001, 0.8333, 0.0548], ["Ga", 0.0005, 0.333, 0.0548], ["N", 0.0, 0.5, 0.0684], ["N", 0.1667, 0.8333, 0.0684], ["N", 0.0, 0.0, 0.0684], ["N", 0.1667, 0.3333, 0.0684], ["N", 0.3333, 0.6667, 0.0684], ["N", 0.3333, 0.1667, 0.0684], ["N", 0.5, 0.5, 0.0684], ["N", 0.6667, 0.8333, 0.0684], ["N", 0.5, 0.0, 0.0684], ["N", 0.6667, 0.3333, 0.0684], ["N", 0.8333, 0.6667, 0.0684], ["N", 0.8333, 0.1667, 0.0684], ["Ga", 0.0, 0.5, 0.1097], ["Ga", 0.1667, 0.8333, 0.1097], ["Ga", 0.0, 0.0, 0.1097], ["Ga", 0.1667, 0.3333, 0.1097], ["Ga", 0.3333, 0.6667, 0.1097], ["Ga", 0.3333, 0.1667, 0.1097], ["Ga", 0.5, 0.5, 0.1097], ["Ga", 0.6667, 0.8333, 0.1097], ["Ga", 0.5, 0.0, 0.1097], ["Ga", 0.6667, 0.3333, 0.1097], ["Ga", 0.8333, 0.6667, 0.1097], ["Ga", 0.8333, 0.1667, 0.1097], ["N", 0.1667, 0.6667, 0.1232], ["N", 0.3333, 1.0, 0.1232], ["N", 0.1667, 0.1667, 0.1232], ["N", 0.3333, 0.5, 0.1232], ["N", 0.5, 0.8333, 0.1232], ["N", 0.5, 0.3333, 0.1232], ["N", 0.6667, 0.6667, 0.1232], ["N", 0.8333, 1.0, 0.1232], ["N", 0.6667, 0.1667, 0.1232], ["N", 0.8333, 0.5, 0.1232], ["N", 0.0, 0.8333, 0.1232], ["N", 1.0, 0.3333, 0.1232], ["Ga", 0.1667, 0.6667, 0.1646], ["Ga", 0.3333, 1.0, 0.1646], ["Ga", 0.1667, 0.1667, 0.1646], ["Ga", 0.3333, 0.5, 0.1646], ["Ga", 0.5, 0.8333, 0.1646], ["Ga", 0.5, 0.3333, 0.1646], ["Ga", 0.6667, 0.6667, 0.1646], ["Ga", 0.8333, 1.0, 0.1646], ["Ga", 0.6667, 0.1667, 0.1646], ["Ga", 0.8333, 0.5, 0.1646], ["Ga", 0.0, 0.8333, 0.1646], ["Ga", 1.0, 0.3333, 0.1646], ["N", 0.0, 0.5, 0.1781], ["N", 0.1667, 0.8333, 0.1781], ["N", 0.0, 0.0, 0.1781], ["N", 0.1667, 0.3333, 0.1781], ["N", 0.3333, 0.6667, 0.1781], ["N", 0.3333, 0.1667, 0.1781], ["N", 0.5, 0.5, 0.1781], ["N", 0.6667, 0.8333, 0.1781], ["N", 0.5, 0.0, 0.1781], ["N", 0.6667, 0.3333, 0.1781], ["N", 0.8333, 0.6667, 0.1781], ["N", 0.8333, 0.1667, 0.1781], ["Ga", 0.0, 0.5, 0.2194], ["Ga", 0.1667, 0.8333, 0.2194], ["Ga", 0.0, 0.0, 0.2194], ["Ga", 0.1667, 0.3333, 0.2194], ["Ga", 0.3333, 0.6667, 0.2194], ["Ga", 0.3333, 0.1667, 0.2194], ["Ga", 0.5, 0.5, 0.2194], ["Ga", 0.6667, 0.8333, 0.2194], ["Ga", 0.5, 0.0, 0.2194], ["Ga", 0.6667, 0.3333, 0.2194], ["Ga", 0.8333, 0.6667, 0.2194], ["Ga", 0.8333, 0.1667, 0.2194], ["N", 0.1667, 0.6667, 0.233], ["N", 0.3333, 1.0, 0.233], ["N", 0.1667, 0.1667, 0.233], ["N", 0.3333, 0.5, 0.233], ["N", 0.5, 0.8333, 0.233], ["N", 0.5, 0.3333, 0.233], ["N", 0.6667, 0.6667, 0.233], ["N", 0.8333, 1.0, 0.233], ["N", 0.6667, 0.1667, 0.233], ["N", 0.8333, 0.5, 0.233], ["N", 0.0, 0.8333, 0.233], ["N", 1.0, 0.3333, 0.233], ["H", 0.3333, 1.0, 0.2545], ["H", 0.1667, 0.1667, 0.2545], ["H", 0.3333, 0.5, 0.2545], ["H", 0.5, 0.8333, 0.2545], ["H", 0.6667, 0.6667, 0.2545], ["H", 0.6667, 0.1667, 0.2545], ["H", 0.8333, 0.5, 0.2545], ["H", 0.0, 0.8333, 0.2545], ["H", 1.0, 0.3333, 0.2545], ["Y", 0.8988, 0.8757, 0.6601], ["O", 0.5048, 0.7311, 0.7098], ["Y", 0.3046, 0.0003, 0.9343], ["O", 0.7086, 0.6729, 0.7191], ["O", 0.7363, 0.2535, 0.7299], ["O", 0.2681, 0.1885, 0.774], ["O", 0.1904, 0.0183, 0.8892], ["O", 0.1868, 0.0943, 0.7232], ["O", 0.8274, 0.8597, 0.9188], ["O", 0.2769, 0.0723, 0.84], ["O", 0.0332, 0.574, 0.8285], ["O", 0.9684, 0.6821, 0.6313], ["P", 0.6697, 0.788, 0.7995], ["O", 0.7013, 0.1228, 0.8265], ["O", 0.299, 0.6833, 0.7925], ["P", 0.1801, 0.4874, 0.9493], ["Y", 0.0212, 0.9214, 0.8495], ["P", 0.2961, 0.8184, 0.8809], ["O", 0.3523, 0.5127, 0.6708], ["P", 0.8286, 0.8483, 0.9518], ["N", 0.6039, 0.5166, 0.7618], ["O", 0.4053, 0.9327, 0.813], ["O", 0.9214, 0.1166, 0.9063], ["O", 0.8726, 0.3141, 0.7937], ["O", 0.0621, 0.128, 0.8344], ["P", 0.3403, 0.3381, 0.9485], ["O", 0.9846, 0.3644, 0.6931], ["P", 0.6118, 0.8621, 0.6956], ["O", 0.6231, 0.2097, 0.7846], ["O", 0.6899, 0.3208, 0.9628], ["O", 0.4881, 0.3674, 0.8076], ["N", 0.8333, 0.8766, 0.8052], ["P", 0.6124, 0.495, 0.7962], ["P", 0.1233, 0.1787, 0.7071], ["O", 0.7944, 0.1602, 0.9631], ["O", 0.1097, 0.6439, 0.6658], ["P", 0.7075, 0.6736, 0.7524], ["N", 0.6522, 0.7902, 0.7626], ["O", 0.0403, 0.4674, 0.9621], ["N", 0.8611, 0.7278, 0.7635], ["P", 0.6432, 0.9422, 0.7561], ["O", 0.0033, 0.4309, 0.7474], ["O", 0.748, 0.0848, 0.6358], ["O", 0.365, 0.0728, 0.6731], ["P", 0.7346, 0.1737, 0.7964], ["N", 0.3222, 0.1914, 0.9591], ["N", 0.2848, 0.9836, 0.7591], ["P", 0.941, 0.8532, 0.7858], ["N", 0.3477, 0.3528, 0.9158], ["O", 0.6671, 0.9435, 0.897], ["N", 0.0949, 0.2678, 0.7288], ["P", 0.0055, 0.6263, 0.8564], ["O", 0.0676, 0.8443, 0.6745], ["P", 0.1943, 0.0621, 0.7558], ["O", 0.2585, 0.7957, 0.9114], ["O", 0.2387, 0.2939, 0.8681], ["Y", 0.4396, 0.3097, 0.6645], ["O", 0.4556, 0.4758, 0.6282], ["Y", 0.9515, 0.3338, 0.9005], ["Y", 0.0022, 0.2342, 0.656], ["P", 0.6159, 0.0475, 0.6546], ["O", 0.8436, 0.925, 0.869], ["O", 0.943, 0.3869, 0.6315], ["O", 0.378, 0.7573, 0.8675], ["O", 0.157, 0.7708, 0.8625], ["Y", 0.8001, 0.4258, 0.7612], ["O", 0.4945, 0.4898, 0.8703], ["P", 0.8162, 0.97, 0.8975], ["O", 0.5331, 0.0618, 0.9574], ["O", 0.0341, 0.9808, 0.763], ["N", 0.2017, 0.3563, 0.9603], ["O", 0.8186, 0.5171, 0.7147], ["P", 0.6461, 0.1286, 0.713], ["O", 0.7806, 0.6235, 0.6727], ["P", 0.4237, 0.8255, 0.7968], ["O", 0.6106, 0.6307, 0.809], ["Y", 0.8443, 0.439, 0.6653], ["O", 0.9686, 0.5229, 0.88], ["O", 0.4267, 0.2359, 0.8786], ["O", 0.1832, 0.8619, 0.963], ["O", 0.831, 0.7152, 0.9601], ["O", 0.7189, 0.2184, 0.9184], ["O", 0.3511, 0.6419, 0.6287], ["P", 0.1284, 0.2759, 0.845], ["O", 0.2287, 0.2516, 0.6828], ["P", 0.3741, 0.9367, 0.7408], ["O", 0.9609, 0.9787, 0.9624], ["O", 0.9131, 0.6896, 0.8536], ["P", 0.7196, 0.5585, 0.7011], ["N", 0.4008, 0.9914, 0.8758], ["O", 0.0522, 0.8565, 0.8043], ["O", 0.7488, 0.4985, 0.8015], ["P", 0.3231, 0.0803, 0.871], ["O", 0.1985, 0.3771, 0.6293], ["N", 0.6648, 0.9883, 0.7212], ["Y", 0.3087, 0.6841, 0.6884], ["O", 0.7388, 0.8638, 0.6849], ["O", 0.0251, 0.3118, 0.8586], ["P", 0.0912, 0.7595, 0.6526], ["P", 0.0697, 0.3961, 0.7223], ["O", 0.9899, 0.0769, 0.6903], ["O", 0.7829, 0.7903, 0.6208], ["P", 0.3869, 0.3654, 0.8845], ["Y", 0.5764, 0.9454, 0.8567], ["O", 0.2094, 0.5285, 0.7179], ["O", 0.1582, 0.4761, 0.9177], ["N", 0.225, 0.8711, 0.6328], ["N", 0.4729, 0.8949, 0.7622], ["N", 0.745, 0.0645, 0.7747], ["Y", 0.1051, 0.4765, 0.8007], ["O", 0.2023, 0.3796, 0.8207], ["O", 0.4893, 0.0735, 0.7235], ["N", 0.5614, 0.8303, 0.8111], ["O", 0.3325, 0.1418, 0.6272], ["N", 0.6721, 0.1671, 0.6796], ["P", 0.3403, 0.506, 0.6395], ["P", 0.6853, 0.1909, 0.9494], ["O", 0.2968, 0.8274, 0.719], ["O", 0.0019, 0.0674, 0.6309], ["O", 0.5758, 0.4295, 0.6976], ["O", 0.6522, 0.3619, 0.6366], ["N", 0.4989, 0.0407, 0.6318], ["Y", 0.4046, 0.1417, 0.8019], ["P", 0.3511, 0.026, 0.643], ["O", 0.3015, 0.628, 0.9603], ["O", 0.4723, 0.4664, 0.9621], ["O", 0.6942, 0.8422, 0.9622], ["N", 0.5372, 0.8981, 0.6702]]}, "definitions": "The barrier for holes is the channel's valence edge less the insulator's, and that for electrons is the insulator's conduction edge less the channel's. By our own rule, the glass's valence edge passes over one filled level for every 20 anions, which in oxides usually puts it 0.2 to 0.7 eV under the highest, and with nitrogen can put it further. Its conduction edge passes over up to as many empty levels that are spread over fewer than ten atoms.", "run_times": ["r²SCAN and HSE06 on the channel's crystal (4 atoms): 11 s on 16 vCPUs (Intel Xeon).", "melt, quench and vibrations of the glass with PET-MAD, 6 runs (111 atoms): 2,135 to 3,174 s each on 4 vCPUs (AMD EPYC).", "r²SCAN relaxation of the glass in the DFT code, 4 runs (111 atoms): 310 to 670 s each on 16 vCPUs (AMD EPYC, Intel Xeon).", "levels of the glass in the DFT code, once with HSE06 and twice with dielectric-dependent PBE0, 4 runs (111 atoms): 219 to 534 s each on 16 vCPUs (AMD EPYC, Intel Xeon).", "r²SCAN relaxation of the glass in the DFT code, with no result, 2 runs: 648 to 773 s each on 16 vCPUs (AMD EPYC).", "melt and quench of the insulator on the channel with PET-MAD, 10 runs (296 atoms): 713 to 2,652 s each on 16 vCPUs (AMD EPYC, Intel Xeon).", "r²SCAN relaxation of the stack in the DFT code, 10 runs (386 atoms): 620 to 1,582 s each on 16 vCPUs (AMD EPYC, Intel Xeon)."]}